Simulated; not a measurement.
{"formula": "Fe2CuGe2", "space_group": "Pmma", "property": "surface energy and work function", "of": {"face": "(1 0 0)", "terminations": ["FeGe2, with FeCu at 1.23 Å beneath it as cut", "FeCu, with FeGe2 at 1.23 Å beneath it as cut"]}, "method": {"name": "r²SCAN on a slab", "program": "dft", "known_error": "In our r²SCAN tests on four faces of Fe and Ni, work functions were 0.25 to 1.0 eV too low, and Fe's mean surface energy matched measurement; other magnets' are untested."}, "notes": ["The slab was started in the crystal's magnetic order, and no other was tried at the face.", "The surface stress is rough: in our test on one face of a metal, it went from 0.8 to 1.9 N/m with the mesh and the thickness.", "The moments are sizes, for each element's outermost atoms, however deep those lie. Each is within a sphere whose radius is about 0.4 of its atom's shortest bond, so a change in that bond at the face changes the value by that alone.", "The cut breaks 18.2 Fe–Ge (2.46 to 2.52 Å), 10.9 Cu–Ge (2.68 to 2.81 Å), 7.3 Fe–Cu (2.57 Å), 7.3 Fe–Fe (2.46 to 2.68 Å) and 3.6 Cu–Cu (2.46 Å) bonds per nm², for the two new faces together.", "The slab's two sides differ, so its energy and stress are their means, and any pair of numbers is in the order of the terminations.", "The slab is bare and stoichiometric. A learned potential (PET-OMat) chose its cut and starting positions, from which r²SCAN relaxed it, with its middle held. A reconstruction may have been missed, and no other thickness was tried.", "The remaining notes are on the crystal's structure and ground state.", "r²SCAN puts the magnetic metals Cr, Fe and Co too low in energy beside many of their compounds, so one that has been made can seem unstable, most of all where that element is among its competing phases.", "r²SCAN can give a metal moments that are too large, or that the real one lacks, and can choose the wrong order."], "caution": "The crystal's structure or ground state is in some doubt; see the notes after the results.", "values": {"mean_surface_energy_J_per_m2": 1.57, "work_function_eV": [4.49, 3.77], "mean_tensile_surface_stress_averaged_over_directions_N_per_m": 0.3, "outer_atoms_move_out_from_slab_middle_A": [{"Fe": -0.1, "Ge": {"least": -0.23, "greatest": -0.07}}, {"Fe": -0.04, "Cu": -0.13}], "moment_within_spheres_of_topmost_atoms_μB": [{"Fe": 2.59}, {"Fe": 2.83}], "their_moment_within_spheres_in_the_crystal_μB": [{"Fe": 2.37}, {"Fe": 2.22}]}, "structure": {"cell": {"a": 4.918, "b": 3.97, "c": 6.92}, "sites": [["Fe", "2a", 0, 0, 0], ["Fe", "2e", 0.25, 0, 0.3447], ["Cu", "2d", 0, 0.5, 0.5], ["Ge", "2e", 0.25, 0, 0.6913], ["Ge", "2f", 0.25, 0.5, 0.1356]], "relaxed_in": "r²SCAN", "starting_structure": "a measured one from the Crystallography Open Database", "slab": {"atoms": 60, "thickness_A": 14.8, "surface_cell": {"a": 7.98, "b": 7.98, "gamma": 59.7}}}, "ground_state": {"method": "r²SCAN", "program": "dft", "energy_above_hull_meV_per_atom": 52, "magnetic_order": "antiferromagnetic"}, "notes_on_the_results": {"notes": ["Another cut of this face gives 1.59 J/m².", "The remaining notes are on the crystal's structure and ground state.", "Against the structure on which the magnetic orders were first compared, the lowest one's relaxation strains the crystal by up to 2.6% and shifts atoms by up to 0.12 Å."]}, "run_times": {"this_property": ["The learned potential PET-OMat, first guess at the structure, which DFT may not use (20 atoms): 8 s on 4 vCPUs (AMD EPYC).", "The learned potential PET-OMat, screening and relaxations of candidate slabs, 3 runs (at most 96 atoms): from 59 s (1 face) to 4.1 min (11 faces) on 16 vCPUs (AMD EPYC), summing to 6.3 min.", "r²SCAN relaxation in a fixed cell, 6 runs (spin-polarised, cell with vacuum): from 2.1 min (40 atoms, 40 k-points, 5 steps) to 7.3 min (60 atoms, 25 k-points, 5 steps) on 16 vCPUs (AMD EPYC), summing to 27 min.", "r²SCAN single point, 9 runs (spin-polarised): from 76 s (20 atoms, 686 k-points) to 6.1 min (60 atoms, 49 k-points, cell with vacuum) on 16 vCPUs (AMD EPYC), summing to 27 min.", "Together these used 16 vCPU-hours.", "These runs were for 6 cuts of its faces together."]}}